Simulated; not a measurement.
{"formula": "Rb4SnS4", "space_group": "P-43n", "property": "Mössbauer parameters", "of": {"nucleus": "119Sn"}, "method": {"name": "r²SCAN+rVV10", "program": "dft", "known_error": "In our tests its isomer shifts missed 27 measured ones by 0.12 mm/s on average, and its splittings were typically a quarter off, and too large for tin(II)."}, "notes": ["The parameters are for atoms at rest. Velocities are for the γ ray of 23.87 keV. The splitting has the sign of eQVzz, for the excited level's tabulated quadrupole moment Q of −132 mb (Stone, IAEA, INDC(NDS)-0833, 2021). A site's number counts its element's sites in the structure's order.", "The isomer shift is against CaSnO₃ or SnO₂, from the density at the nucleus by a straight line that is fitted to the measured shifts of 27 sites. How well it ranks similar crystals hasn't been tested.", "Spin–orbit coupling is left out, which can move the gradients at and beside Sn. In our tests it moved some heavy elements' by next to nothing, and Bi's in Bi₂Se₃ by over half.", "The remaining notes are on the crystal's structure and ground state.", "The gap in r²SCAN+rVV10 is typically 20 to 30% too narrow, by our tests."], "caution": "The crystal's structure or ground state is in some doubt; see the notes after the results.", "values": {"sites": {"Sn1": {"isomer_shift_mm_per_s": 1.24, "quadrupole_splitting_mm_per_s": 0}, "Sn2": {"isomer_shift_mm_per_s": 1.25, "quadrupole_splitting_mm_per_s": -0.19, "Vzz_1e21_V_per_m2": 2.23, "asymmetry": 0, "Vzz_axis": "along ⟨100⟩"}}, "mean_isomer_shift_mm_per_s": 1.25}, "structure": {"cell": {"a": 13.425}, "sites": [["Rb", "8e", 0.1534, 0.1534, 0.1534], ["Rb", "24i", 0.085, 0.3475, 0.8629], ["Sn", "2a", 0, 0, 0], ["Sn", "6c", 0.25, 0.5, 0], ["S", "8e", 0.3971, 0.3971, 0.3971], ["S", "24i", 0.0994, 0.3474, 0.612]], "relaxed_in": "r²SCAN+rVV10", "starting_structure": "a measured one from the Crystallography Open Database"}, "ground_state": {"method": "r²SCAN+rVV10", "program": "dft", "energy_above_hull_meV_per_atom": 0, "magnetic_order": "none"}, "notes_on_the_results": {"notes": ["By Löwdin's projections, Sn1's valence shell holds 1.14 s and 2.12 p electrons; Sn2's valence shell holds 1.14 s and 2.12 p electrons, of which the p orbital along the axis of Vzz holds 0.70 electrons, and the two across it 0.71 each on average. These counts move charge from anions to cations, so they compare only between sites with like neighbours, and to about 0.03 electron. In our tests an imbalance of under 0.2 electron followed the gradient poorly. In a few test crystals an s electron was worth about +3.6 mm/s of shift, and a p electron −0.4.", "The remaining notes are on the crystal's structure and ground state.", "Learned potentials relaxed some other structures of this formula and put them higher, and DFT didn't calculate them, so one may still be lower."]}, "run_times": {"this_property": ["r²SCAN+rVV10 single point with electric field gradients (72 atoms, 3×3×3 k-mesh): 36 s on 16 vCPUs (AMD EPYC).", "r²SCAN+rVV10 single point (72 atoms, 3×3×3 k-mesh): 61 s on 16 vCPUs (AMD EPYC).", "Together these used 26 vCPU-minutes."]}}